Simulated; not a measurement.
{"formula": "ScPtCuSn", "space_group": "F-43m", "property": "orbital make-up of the electronic states", "method": {"name": "r²SCAN, with Löwdin's projections of the states", "program": "our DFT code", "known_error": "In our tests on 61 crystals, our DFT code and VASP agreed within 0.05 eV on a centre and 1 point on a share nine times in ten, but another choice of orbitals often changes a share by 10 to 60% of itself, and typically moves a centre by 0.1 eV, or by 0.3 for an early metal's d and 0.7 for a metal's p."}, "notes": ["Our DFT code projects the states on free atoms' orbitals, made orthogonal by Löwdin's method, and our own script averages over energy, so counts and shares are approximate.", "A shell's centre is the mean energy of the middle 80% of its filled states, over all its element's atoms, and its marks are the means around their 10% and 90% points. Its count includes its share of the bonds, so a formally empty shell has one too.", "Energies are from the Fermi level, and states are counted down to −12 eV, or −17 for Sc 3d, Sn 5s and Sn 5p. A shell may have gaps between its marks, so its centre is a mean and needn't be a level. Weight in a distant band can pull a mark far out, and the centre too.", "Densities of states are of both spins, and are converged to about 5%, except beside narrow peaks and in dips. Those at the Fermi level are averaged over about 0.1 eV, so beside a steep edge they take in its tail.", "The rest of the states lies in shells that aren't named, such as most elements' outer s, or in no orbital, as between the atoms. Most metals' empty p shells aren't projected on, so their neighbours' counts and shares take in part of that weight.", "The d shell of Sc is wide enough to take in part of the neighbours' states, so its weight in the filled states and at the Fermi level can be too high.", "These states are calculated without spin–orbit coupling, which would split Pt 5d and Sn 5p."], "structure": {"cell": {"a": 6.476}, "sites": [["Sc", "4a", 0, 0, 0], ["Pt", "4c", 0.25, 0.25, 0.25], ["Cu", "4d", 0.75, 0.75, 0.75], ["Sn", "4b", 0.5, 0.5, 0.5]], "relaxed_in": "r²SCAN", "starting_structure": "a calculated one from the Open Quantum Materials Database"}, "values": {"filled_shells": {"Sc 3d": {"electrons_per_atom": 2.0, "centre_eV": -2.59, "lower_mark_eV": -6.1, "upper_mark_eV": -0.3}, "Pt 5d": {"electrons_per_atom": 9.1, "centre_eV": -3.82, "lower_mark_eV": -5.3, "upper_mark_eV": -2.1}, "Cu 3d": {"electrons_per_atom": 9.8, "centre_eV": -3.29, "lower_mark_eV": -4.2, "upper_mark_eV": -2.4}, "Sn 5s": {"electrons_per_atom": 1.4, "centre_eV": -8.52, "lower_mark_eV": -10.0, "upper_mark_eV": -2.8}, "Sn 5p": {"electrons_per_atom": 3.2, "centre_eV": -3.89, "lower_mark_eV": -6.3, "upper_mark_eV": -0.8}}, "states_at_the_fermi_level_per_eV_per_atom": 0.32, "mean_states_per_eV_per_atom_in_ranges_from_the_fermi_level": {"−1.5 to 0 eV": 0.45, "−0.3 to 0 eV": 0.42, "0 to 0.3 eV": 0.25, "0 to 1.5 eV": 0.32}, "shares_at_the_fermi_level_percent": {"Sc 3d": 44, "Sn 5p": 17, "Pt 5d": 15, "Cu 3d": 6, "Sn 5s": 2, "the rest": 16}, "states_at_the_fermi_level_per_eV_per_atom_of_its_element": {"Sc 3d": 0.57, "Pt 5d": 0.19, "Cu 3d": 0.083, "Sn 5s": 0.021, "Sn 5p": 0.22}}, "ground_state": {"method": "r²SCAN", "program": "our DFT code", "energy_above_hull_meV_per_atom": 128, "magnetic_order": "none"}, "notes_on_the_results": {"notes": ["Within 1.5 eV of the Fermi level the density of states, per eV and atom and averaged over about 0.1 eV, is highest (0.62) at +1.25 eV. Within 1.5 eV of the Fermi level it is lowest (0.19) at +0.40 eV."]}, "run_times": {"this_property": ["Our DFT code, r²SCAN single point with density of states (4 atoms, 10×10×10 k-mesh, 18×18×18 k-mesh for the density of states): 16 s on 4 vCPUs (AMD EPYC)."]}}